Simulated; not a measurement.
{"formula": "Fe2B2O5", "space_group": "P1", "property": "magnetic ground state among collinear orders", "method": {"name": "r²SCAN+U (U = 2.5 eV on Fe)", "program": "dft", "known_error": "On oxides and halides with a U in our tests, it told rightly whether a magnet has a net moment or is an antiferromagnet in 158 of 184, missed measured ordered moments by 0.3 μB on average, and gave an order to 10 of 11 that really have none. Its competing phases and elements may have used any of our builds. Put on one zero, their energies agreed within 0.13 meV per atom in nine of ten, but about one magnetic run in fifty ended in another state."}, "notes": ["The moments are spins alone, and a site's is that within a sphere whose radius is about 0.4 of its atom's shortest bond.", "A label such as Fe1 counts that element's sites, in the structure's order.", "In our tests on oxides, the gap in r²SCAN with a U missed measured ones by 0.5 eV on average, and was about as often too wide as too narrow."], "caution": "Some of these results are doubtful; see the notes after them.", "structure": {"cell": {"a": 3.167, "b": 4.977, "c": 6.44, "alpha": 68.79, "beta": 88.47, "gamma": 87.11}, "sites": [["Fe", "1a", 0, 0, 0], ["Fe", "1a", 0.4931, 0.51, 0.5945], ["B", "1a", 0.558, 0.4456, 0.1095], ["B", "1a", 0.9189, 0.0803, 0.4948], ["O", "1a", 0.0187, 0.1856, 0.6559], ["O", "1a", 0.4934, 0.7322, 0.0585], ["O", "1a", 0.5135, 0.3115, 0.9616], ["O", "1a", 0.6744, 0.2909, 0.3295], ["O", "1a", 1.0033, 0.8119, 0.4934]], "relaxed_in": "r²SCAN+U (U = 2.5 eV on Fe)", "starting_structure": "a calculated one from the Alexandria database"}, "values": {"magnetic_order": "antiferromagnetic", "kind_of_order_is_decided_in_this_method": true, "net_moment_μB_per_formula_unit": 0.0, "site_moments_μB": {"Fe1": [3.36, -3.36], "Fe2": [3.45, -3.45], "O1": [0.07, -0.07], "O2": [0.05, -0.05], "O3": [0.05, -0.05], "O5": [0.04, -0.04]}, "list_of_orders": [{"order": "the ground state's order (spins opposed in none of the Fe1–Fe1 pairs at 3.17 Å, none of the Fe1–Fe2 pairs at 3.29 Å, none at 4.03 Å and all at 4.38 Å)", "energy_meV_per_magnetic_atom": -4.0}, {"order": "spins opposed in none of the Fe1–Fe1 pairs at 3.17 Å, none of the Fe1–Fe2 pairs at 3.29 Å, all at 4.03 Å and all at 4.38 Å", "energy_meV_per_magnetic_atom": -3.3}, {"order": "spins opposed in none of the Fe1–Fe1 pairs at 3.17 Å, all of the Fe1–Fe2 pairs at 3.29 Å, none at 4.03 Å and none at 4.38 Å", "energy_meV_per_magnetic_atom": -0.6}, {"order": "parallel spins", "energy_meV_per_magnetic_atom": 0}, {"order": "spins opposed in all of the Fe1–Fe1 pairs at 3.17 Å, all of the Fe1–Fe2 pairs at 3.29 Å, none at 4.03 Å and all at 4.38 Å", "energy_meV_per_magnetic_atom": 0.2}]}, "ground_state": {"method": "r²SCAN+U", "program": "dft", "energy_above_hull_meV_per_atom": 65}, "notes_on_the_results": {"notes": ["By their coarse meshes of k-points, the list's energies can be several meV off.", "Another structure of this formula, one from the Materials Project in space group P-1, lies 57 meV per atom below the crystal.", "The lowest calculated mixture of competing phases rests on the fitted energy of Fe, with which that metal's compounds are usually off by 0.1 eV for each of its atoms, and seldom by over 0.3. Alloys and other metal-rich compounds of Fe are left out in r²SCAN+U, and one of them might lower the mixture.", "Spins are parallel out to 4.06 Å, and opposed in all of the Fe1–Fe2 pairs at 4.38 Å and in all at 4.54 Å. The spins form alternating (011) layers, 4.5 Å apart.", "This is the lowest state found from 17 collinear starts. The list's distances and energies, per Fe, are from rougher runs with fewer k-points, on the structure relaxed from parallel spins. With the full k-points, and relaxed only where that promised a gain, this state lies 4.0 meV per Fe below parallel spins. Relaxing this order promised next to no gain, so its structure is the one to which the parallel start relaxed. The list leaves out further states, from −0.5 up.", "The electrons with a U may settle in several states, and this is the lowest that a search found in this cell."]}}